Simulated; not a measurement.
{"formula": "CrSn2F6", "space_group": "P-1", "property": "electronic permittivity and Born charges", "method": {"name": "HSE06 perturbation theory, with the ions held, on the structure from r²SCAN+U+rVV10 (U = 1 eV on Cr), in its magnetic order", "program": "dft", "known_error": "In our tests of HSE06 on 15 magnetic insulators, beside four in which it gave no value or didn't finish, the electronic permittivity was typically 6% from the measured one, and no crystal's mean error was much over 10%, except in two compounds of Eu, whose values were 20 and 51% too high, but no tested crystal was made of layers or chains."}, "notes": ["The indices and the reflectance, at normal incidence, hold well below the gap and above the vibrations, and the polarisability is by Clausius and Mossotti's relation. A single permittivity is a mean over directions, and the single index and the reflectance follow from the mean electronic permittivity. The principal indices are listed lowest first, and the birefringence is their spread.", "Tensors have x along a and y in the plane of a and b, and a Born tensor is that of the atom at its site's listed position, with a row for each direction of the field. An element's sites are numbered in the structure's order.", "The structure's stability wasn't tested in HSE06.", "The values leave out spin–orbit coupling.", "The remaining notes are on the crystal's structure and ground state.", "In our tests on five chlorides and bromides, the gap in r²SCAN with a U was up to 1.5 eV too narrow. We have tested no fluoride, whose gap may be several eV too narrow.", "r²SCAN+U+rVV10 can choose the wrong magnetic order, or give one to a crystal that really has none."], "caution": "The crystal's structure or ground state is in some doubt; see the notes after the results.", "values": {"electronic_permittivity": 3.13, "refractive_index": 1.77, "principal_refractive_indices": [1.721, 1.739, 1.848], "birefringence": 0.127, "reflectance_below_the_gap": 0.077, "electronic_polarisability_Å3_per_formula_unit": 13.8, "electronic_permittivity_tensor": [[3.03, 0.13, 0.07], [0.13, 3.24, 0.16], [0.07, 0.16, 3.13]], "born_charges_e": [{"site": "Cr", "mean": 2.38, "tensor": [[1.78, 0.19, 0.53], [0.05, 2.84, -0.11], [0.14, 0.06, 2.51]]}, {"site": "Sn", "mean": 2.95, "tensor": [[3.16, -0.15, -0.19], [0.01, 2.49, 0.27], [-0.19, 0.04, 3.21]]}, {"site": "F1", "mean": -1.34, "tensor": [[-1.32, 0.75, -0.15], [0.72, -1.5, 0.38], [-0.03, 0.28, -1.21]]}, {"site": "F2", "mean": -1.34, "tensor": [[-1.77, -0.39, -0.32], [-0.54, -1.26, -0.47], [-0.28, -0.42, -1.0]]}, {"site": "F3", "mean": -1.46, "tensor": [[-0.96, -0.31, 0.39], [-0.22, -1.15, -0.13], [0.43, 0.07, -2.25]]}]}, "structure": {"cell": {"a": 4.71, "b": 5.232, "c": 6.031, "alpha": 70.01, "beta": 84.27, "gamma": 91.94}, "sites": [["Cr", "1a", 0, 0, 0], ["Sn", "2i", 0.334, 0.3601, 0.3089], ["F", "2i", -0.0705, 0.3056, 0.7147], ["F", "2i", -0.0539, 0.2236, 0.2103], ["F", "2i", 0.5567, 0.721, 0.0278]], "relaxed_in": "r²SCAN+U+rVV10 (U = 1 eV on Cr)", "starting_structure": "a calculated one from the Alexandria database"}, "ground_state": {"method": "r²SCAN+U+rVV10", "program": "dft", "energy_above_hull_meV_per_atom": 76, "magnetic_order": "antiferromagnetic", "kind_of_order_is_decided_in_this_method": false}, "notes_on_the_results": {"notes": ["Light that passes straight through the layers has indices of 1.721 and 1.815, which differ by 0.094.", "The remaining notes are on the crystal's structure and ground state.", "The crystal's relaxation moved far from the starting structure.", "The magnetic order is undecided, since the lowest states are too close to rank with confidence.", "The gap depends on the order: in r²SCAN+U+rVV10 and on the same k-points, another state, with a net moment of 4.0 μB per formula unit, has a gap that is 0.10 eV narrower."]}, "run_times": {"this_property": ["HSE06 single point (18 atoms, 18 k-points, spin-polarised): 3.8 min on 16 vCPUs (AMD EPYC).", "HSE06 DFPT permittivity and Born charges with their ground state (18 atoms, 18 k-points, further k-points of its own for the field's response, spin-polarised): 4.0 min on 32 vCPUs (Intel Xeon).", "Together these used 3.2 vCPU-hours."]}}